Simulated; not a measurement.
{"formula": "AgInTeS", "space_group": "I2_12_12_1", "property": "electronic permittivity and Born charges", "method": {"name": "HSE06 perturbation theory, with the ions held, on the structure from r²SCAN+rVV10", "program": "dft", "known_error": "In our tests of HSE06 on 19 crystals without moments, the electronic permittivity was typically 2% from the measured one, and at worst 35% too low."}, "notes": ["Those differ slightly, which adds to the error of any difference between the runs, and can by itself fail a check.", "The indices and the reflectance, at normal incidence, hold well below the gap and above the vibrations, and the polarisability is by Clausius and Mossotti's relation. A single permittivity is a mean over directions, and the single index and the reflectance follow from the mean electronic permittivity. The principal indices are listed lowest first, and the birefringence is their spread.", "Tensors have x along a and y in the plane of a and b, and a Born tensor is that of the atom at its site's listed position, with a row for each direction of the field.", "The structure's stability wasn't tested in HSE06.", "The values leave out spin–orbit coupling.", "The remaining notes are on the crystal's structure and ground state.", "r²SCAN+rVV10 puts Cu's and Ag's filled d levels too high, so such a compound's gap is typically 0.6 to 1.1 eV too narrow, and can close.", "With spin–orbit coupling a gap in r²SCAN+rVV10 is usually too narrow, so it needn't be nearer the real one than the gap without."], "caution": "Some of these results are doubtful; see the notes after them.", "values": {"electronic_permittivity": 7.33, "refractive_index": 2.71, "principal_refractive_indices": [2.694, 2.702, 2.724], "birefringence": 0.03, "reflectance_below_the_gap": 0.212, "electronic_polarisability_Å3_per_formula_unit": 18.4, "electronic_permittivity_tensor": [[7.3, 0, 0], [0, 7.42, 0], [0, 0, 7.26]], "born_charges_e": [{"site": "Ag", "mean": 1.16, "tensor": [[1.16, -0.15, 0], [-0.07, 1.23, 0], [0, 0, 1.1]]}, {"site": "In", "mean": 2.87, "tensor": [[2.81, -0.28, 0], [0.33, 2.78, 0], [0, 0, 3.02]]}, {"site": "Te", "mean": -1.66, "tensor": [[-1.41, 0, 0], [0, -1.79, -0.63], [0, -0.45, -1.78]]}, {"site": "S", "mean": -2.38, "tensor": [[-2.56, 0, -0.65], [0, -2.22, 0], [-0.69, 0, -2.34]]}]}, "structure": {"cell": {"a": 6.017, "b": 6.318, "c": 11.949}, "sites": [["Ag", "4c", 0, 0.25, 0.0927], ["In", "4c", 0, 0.25, 0.6194], ["Te", "4a", 0.7733, 0, 0.25], ["S", "4b", 0.25, 0.975, 0]], "relaxed_in": "r²SCAN+rVV10", "starting_structure": "a calculated one, made by putting other elements into a structure from the Materials Project or the Crystallography Open Database and relaxing it with the learned potential PET-OMat"}, "ground_state": {"method": "r²SCAN+rVV10", "program": "dft", "energy_above_hull_meV_per_atom": 44, "magnetic_order": "none"}, "notes_on_the_results": {"notes": ["The field's k-mesh was a little too coarse. So HSE06's response is corrected by two thirds of the change that r²SCAN shows from that mesh to a converged one, since HSE06's electronic permittivity changed by about that share in our tests. Uncorrected, the mean electronic permittivity is 7.16.", "Where the gap without exact exchange is narrow or closed, as it is here, HSE06's electronic permittivity can be far off."]}, "run_times": {"this_property": ["HSE06 single point (8 atoms, 32 k-points): 19 s on 16 vCPUs (AMD EPYC).", "HSE06 DFPT permittivity and Born charges with their ground state (8 atoms, 32 k-points): 19 min on 16 vCPUs (AMD EPYC).", "HSE06 DFPT permittivity and Born charges with their ground state (8 atoms, 128 k-points): 29 min on 32 vCPUs (AMD EPYC).", "r²SCAN DFPT permittivity and Born charges with their ground state (8 atoms, 32 k-points): 2.5 min on 4 vCPUs (AMD EPYC).", "r²SCAN DFPT permittivity and Born charges with their ground state (8 atoms, 128 k-points): 3.2 min on 16 vCPUs (AMD EPYC).", "r²SCAN DFPT permittivity and Born charges with their ground state (8 atoms, 180 k-points, further k-points of its own for the field's response): 64 s on 16 vCPUs (AMD EPYC).", "Together these used 22 vCPU-hours."]}}